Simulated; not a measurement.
{"formula": "RbAgRuF6", "space_group": "P312", "property": "band gap", "method": {"name": "HSE06, without phonons or spin–orbit coupling", "program": "dft", "known_error": "In our one test on a magnet of a 4d or 5d metal HSE06's gap was about 2 eV wider than the measured one, and in 44 magnetic insulators of 3d metals it missed by 0.7 eV on average."}, "notes": ["HSE06's band edges were sought on its k-mesh, at points where the ground state's bands lie at or near their edges, and where its own levels pointed to a narrower gap. So a place that symmetry doesn't fix is usually taken from those bands, and is only rough.", "Coordinates of k are in the reciprocal axes of the conventional cell.", "The remaining notes are on the crystal's structure and ground state.", "r²SCAN can choose the wrong magnetic order, or give one to a crystal that really has none."], "caution": "The crystal's structure or ground state is in some doubt; see the notes after the results.", "structure": {"cell": {"a": 6.038, "c": 5.45}, "sites": [["Rb", "1a", 0, 0, 0], ["Ag", "1d", "1/3", "2/3", 0.5], ["Ru", "1f", "2/3", "1/3", 0.5], ["F", "6l", 0.4031, 0.0615, 0.6933]], "relaxed_in": "r²SCAN", "starting_structure": "a calculated one from the Alexandria database"}, "values": {"band_gap_eV": 2.39, "gap_type": "direct", "valence_top_at": "near k = (0.33, 0.33, 0.42)", "conduction_bottom_at": "near k = (0.33, 0.33, 0.42)", "least_direct_gap_eV": 2.39}, "ground_state": {"method": "r²SCAN", "program": "dft", "energy_above_hull_meV_per_atom": 33, "band_gap_eV": 0.58, "magnetic_order": "ferromagnetic", "kind_of_order_is_decided_in_this_method": false}, "notes_on_the_results": {"notes": ["Both edges belong to the minority spin.", "The remaining notes are on the crystal's structure and ground state.", "The magnetic order is undecided, since the lowest states are too close to rank with confidence.", "The ground state leaves out spin–orbit coupling, which is strong on Ru, and can change or remove the moments, and with them the order and any gap."]}, "run_times": {"this_property": ["HSE06 single point with band energies (9 atoms, 4×4×4 k-mesh, bands at 3 k-points, spin-polarised): 77 s on 16 vCPUs (Intel Xeon)."]}}